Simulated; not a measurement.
{"formula": "K2TlYCl6", "space_group": "P2_1/c", "property": "electric field gradients and quadrupole couplings", "method": {"name": "r²SCAN+rVV10", "program": "dft", "known_error": "In our tests on 74 crystals, 83 quadrupole couplings of various elements lay typically 10% from the measured ones, and within 25% four times in five, though small ones can be far off."}, "notes": ["The gradients are for atoms at rest. Vzz is the tensor's principal value of largest size. A coupling is the size of eQVzz/h, for the isotope's tabulated quadrupole moment Q (Stone, IAEA, INDC(NDS)-0833, 2021). A site's number counts its element's sites in the structure's order.", "Spin–orbit coupling is left out, which can move the gradients at and beside Tl. In our tests it moved some heavy elements' by next to nothing, and Bi's in Bi₂Se₃ by over half.", "We haven't compared a gradient at Tl with measurement, so the known error doesn't cover it.", "The remaining notes are on the crystal's structure and ground state.", "The gap of a halide in r²SCAN+rVV10 is typically 25 to 35% too narrow, by our tests.", "With spin–orbit coupling a gap in r²SCAN+rVV10 is usually too narrow, so it needn't be nearer the real one than the gap without."], "values": {"sites": {"K": {"Vzz_1e21_V_per_m2": 1.16, "asymmetry": 0.74, "isotope": "39K", "quadrupole_coupling_size_MHz": 1.7, "highest_NQR_line_MHz": 0.922}, "Tl": {"Vzz_1e21_V_per_m2": -4.64, "asymmetry": 0.63}, "Y": {"Vzz_1e21_V_per_m2": 1.08, "asymmetry": 0.78}, "Cl1": {"Vzz_1e21_V_per_m2": 3.53, "asymmetry": 0.25, "Vzz_axis": "at 14° to its shortest bond (to Y)", "isotope": "35Cl", "quadrupole_coupling_size_MHz": 6.97, "highest_NQR_line_MHz": 3.52}, "Cl2": {"Vzz_1e21_V_per_m2": 4.35, "asymmetry": 0.28, "Vzz_axis": "towards a neighbouring Y", "isotope": "35Cl", "quadrupole_coupling_size_MHz": 8.6, "highest_NQR_line_MHz": 4.36}, "Cl3": {"Vzz_1e21_V_per_m2": 3.2, "asymmetry": 0.53, "Vzz_axis": "at 14° to its shortest bond (to Y)", "isotope": "35Cl", "quadrupole_coupling_size_MHz": 6.33, "highest_NQR_line_MHz": 3.31}}}, "structure": {"cell": {"a": 7.26, "b": 8.028, "c": 12.27, "beta": 122.02}, "sites": [["K", "4e", 0.2032, 0.0881, 0.7416], ["Tl", "2a", 0, 0, 0], ["Y", "2d", 0.5, 0, 0.5], ["Cl", "4e", 0.148, 0.1653, 0.4455], ["Cl", "4e", 0.2664, 0.723, 0.4166], ["Cl", "4e", 0.4182, 0.0682, 0.2686]], "relaxed_in": "r²SCAN+rVV10", "starting_structure": "a calculated one from the Alexandria database"}, "ground_state": {"method": "r²SCAN+rVV10", "program": "dft", "energy_above_hull_meV_per_atom": 34, "magnetic_order": "none"}, "notes_on_the_results": {"notes": ["By Löwdin's projections, Cl1's p orbital along the axis of Vzz holds 1.79 electrons, and the two across it 1.89 each on average; Cl2's p orbital along the axis of Vzz holds 1.79 electrons, and the two across it 1.89 each on average; Cl3's p orbital along the axis of Vzz holds 1.80 electrons, and the two across it 1.89 each on average. These counts move charge from anions to cations, so they compare only between sites with like neighbours, and to about 0.03 electron. In our tests an imbalance of under 0.2 electron followed the gradient poorly."]}, "run_times": {"this_property": ["r²SCAN+rVV10 single point with electric field gradients (20 atoms, 72 k-points): 19 s on 16 vCPUs (Intel Xeon).", "r²SCAN+rVV10 single point (20 atoms, 72 k-points): 27 s on 16 vCPUs (Intel Xeon).", "Together these used 12 vCPU-minutes."]}}